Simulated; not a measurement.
{"formula": "W2Mn3Fe", "space_group": "R-3m", "property": "altermagnetism and spin splitting", "method": {"name": "r²SCAN", "program": "dft", "known_error": "Its classing of a given order agreed with a second analysis for all 137 antiferromagnets in our tests, so it is as sure as the calculated order and structure."}, "notes": ["The values leave out spin–orbit coupling.", "The remaining notes are on the crystal's structure and ground state.", "r²SCAN puts the magnetic metals Cr, Fe and Co too low in energy beside many of their compounds, so one that has been made can seem unstable, most of all where that element is among its competing phases.", "r²SCAN can give a metal moments that are too large, or that the real one lacks, and can choose the wrong order."], "caution": "The crystal's structure or ground state is in some doubt; see the notes after the results.", "structure": {"cell": {"a": 4.79, "c": 11.621}, "sites": [["W", "6c", 0, 0, 0.3751], ["Mn", "9d", 0.5, 0, 0.5], ["Fe", "3a", 0, 0, 0]], "relaxed_in": "r²SCAN", "starting_structure": "a calculated one from the Alexandria database"}, "values": {"is_altermagnet": false, "largest_spin_moment_within_a_sphere_μB": 2.32}, "ground_state": {"method": "r²SCAN", "program": "dft", "energy_above_hull_meV_per_atom": 142, "magnetic_order": "antiferromagnetic"}, "notes_on_the_results": {"notes": ["In the calculated order, spins are opposed in 1/6 of the Fe–Mn pairs at 2.38 Å and in 1/3 of the Mn–Mn pairs at 2.39 Å. The real crystal's pattern can be another.", "It isn't an altermagnet, since a translation takes one spin's atoms to the other's, which makes the two spins' bands the same at every k-point. None of the orders that were searched is one.", "The remaining notes are on the crystal's structure and ground state.", "Another structure of this formula, one from OQMD in space group P6_3/mmc, lies 25 meV per atom below the crystal.", "In its magnetic order, a distortion strains the crystal by up to 0.6% and shifts atoms by up to 0.06 Å, which is averaged out in the structure that is given."]}}